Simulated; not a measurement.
{"formula": "YNiPb", "space_group": "Pnma", "property": "optical response and colour of a metal", "method": {"name": "r²SCAN", "program": "dft", "known_error": "In our tests on 21 metals, its reflectance near 633 nm missed the measured one by 4 percentage points in the median, but by 19 to 28 in copper, TiN and AuAl₂, and in an earlier test by 38 in VN."}, "notes": ["The spectrum is that of independent particles, without local fields or spin–orbit coupling. The free electrons' damping isn't calculated, but taken as 0.1 eV. The transitions between bands are smeared by 0.1 eV, and their lifetimes, which would smooth peaks and dips, are left out.", "A reflectance is a flat surface's at normal incidence, and the colour is that of its mirror reflection in daylight. They and ε are means over polarisations. The film is free-standing and has that mean ε, and the sunlight is AM1.5G. The sphere is far smaller than the wavelength, and a value for a range is a mean over photon energy.", "The lowest plasmon is taken as the first energy at which ε₁ rises through zero with an ε₂ under 2, or under 5 if that zero is sharp. The strongest peak of energy loss can lie far higher. Over 8 eV ε₁ often grazes zero, so the plasmon can be many eV wide, and another zero could have counted. Its energy hasn't been tested against measurement."], "caution": "The crystal's structure or ground state is in some doubt; see the notes after the results.", "structure": {"cell": {"a": 7.201, "b": 4.528, "c": 7.762}, "sites": [["Y", "4c", 0.0123, 0.25, 0.2052], ["Ni", "4c", 0.2966, 0.25, 0.9172], ["Pb", "4c", 0.1934, 0.25, 0.588]], "relaxed_in": "r²SCAN", "starting_structure": "a calculated one from the Open Quantum Materials Database"}, "values": {"unscreened_plasma_energy_of_free_electrons_eV": 3.55, "least_unscreened_plasma_energy_over_polarisations_eV": 3.2, "polarisation_of_plasmon_and_onset": "along b", "lowest_plasmon_eV": 13.95, "interband_onset_eV": null, "reflectance_percent": {"450 nm": 43, "550 nm": 44, "633 nm": 46, "650 nm": 47}, "permittivity_at_633_nm": {"ε1": 3.1, "ε2": 15}, "interband_ε2": {"0.5 eV": 32, "0.75 eV": 19, "1 eV": 20, "1.25 eV": 18, "1.5 eV": 19, "2 eV": 14, "3 eV": 13, "5 eV": 9.0}, "colour_CIELAB": {"L*": 72, "a*": 1, "b*": 1, "C*": 2}, "sunlight_absorbed_by_an_opaque_piece_percent": 50, "daylight_through_a_10_nm_film_percent": 31, "width_of_hyperbolic_range_eV": 0.0, "absorption_of_a_small_sphere_in_water_um2_per_um3": {"400 to 700 nm": 15, "700 to 1350 nm": 6.7}, "mean_interband_ε2_from_800_to_2500_nm": 21}, "ground_state": {"method": "r²SCAN", "program": "dft", "energy_above_hull_meV_per_atom": 0, "magnetic_order": "none"}, "notes_on_the_results": {"notes": ["The free electrons' plasma energy is 3.55 eV (3.3 along a, 4.1 along b and 3.2 along c). The plasmon is given for light polarised along b, where the crystal conducts best. That polarisation's ε₁ first rises through zero at 1.16 eV, but with an ε₂ of 10 that is too damped to count as a plasmon. The lowest zero that is sharp, or has little loss, is the plasmon at 13.95 eV.", "For light polarised along b, the ε₂ of the transitions between bands is already over 1 at 0.3 eV, the lowest energy that is looked at, so no onset is given. A clear window, in which it stays under 1 just above the plasmon, is looked for only where the plasmon lies under 5 eV.", "At 633 nm, by axis, ε is −2.2 + 11i along a, 7.2 + 11i along b and 4.3 + 22i along c. Depending on the polarisation, it reflects 48% along a, 38% along b and 53% along c, a contrast of 15 points.", "The absorption of a small sphere of it in water has no strong, clear peak between 0.5 and 5 eV, but rises to 55 μm² per μm³ by 5 eV. The sphere's plasmon needs ε₁ near −3.5 and a small ε₂.", "From 1.23 eV to 2.07 eV, ε₁ is negative for one polarisation and positive for another, and that is the widest of several such stretches. But to count as hyperbolic it has to be larger in size than ε₂ in both, and no such range is 0.05 eV wide. Within that stretch it comes nearest at 1.64 eV, where ε is −7.5 + 18i along a, 5.5 + 15i along b and 12 + 20i along c.", "The remaining notes are on the crystal's structure and ground state.", "Learned potentials relaxed some other structures of this formula and put them higher, and DFT didn't calculate them, so one may still be lower."]}, "run_times": {"this_property": ["r²SCAN single point with independent-particle optics (12 atoms, 224 k-points, 113 empty bands): 60 min on 4 vCPUs (AMD EPYC)."]}}